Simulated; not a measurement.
{"formula": "Lu3Ga5O12", "space_group": "Ia-3d", "property": "point defect", "of": {"defect": "interstitial Ga"}, "method": {"name": "DD-RSH-CAM supercell at one k-point, with the atoms held where r²SCAN left them after a search in PBEsol, and corrected for its size", "program": "VASP 6.6.1, with our DFT code for the band gap and the permittivities, and pydefect 0.10.1 for the correction"}, "notes": ["Charges from +3 to +1 were calculated, in a supercell of 80 atoms whose images lie 10.5 Å apart. There, at one mean-value k-point, away from Γ, VASP relaxed eight defect structures with PBEsol, and then, with r²SCAN, the best at each charge that the defect held. A relaxation stops, often at its first step in the second functional, once it is predicted to gain under 4 meV more in the first or 8 meV in the second, and that gain is counted. One that runs out of steps may have up to 50 meV left. The size correction (after Kumagai and Oba) uses a static permittivity of 13.2.", "VASP then ran DD-RSH-CAM on four of the defect's structures and on the perfect cell, with the atoms held. Those are the states that were stable in r²SCAN or might become so, and the hybrid hasn't tested any other charge. The valence-band top is the perfect cell's highest level, moved by r²SCAN's step from its k-point to the true top, and the gap of 6.7 eV is DD-RSH-CAM's by our DFT code. DD-RSH-CAM's share of exact exchange falls from 100% at short range to 26% at long range, which is the inverse of the crystal's electronic permittivity, and is half way between at 0.3 Å.", "Only its likeliest places were calculated, so a lower one may have been missed. Only the nearest neighbours are listed, so longer bonds may be left out.", "The remaining notes are on the crystal's structure and ground state.", "The gap in r²SCAN is typically 20 to 30% too narrow, by our tests."], "caution": "Some of these results are doubtful; see the notes after them.", "structure": {"cell": {"a": 12.172}, "sites": [["Lu", "24c", 0.125, 0, 0.25], ["Ga", "16a", 0, 0, 0], ["Ga", "24d", 0.375, 0, 0.25], ["O", "96h", 0.0266, 0.0569, 0.6505]], "relaxed_in": "r²SCAN", "starting_structure": "a calculated one from the Materials Project"}, "values": {"host_band_gap_eV": 6.65, "stable_charges": [3, 1, 0], "further_charges_may_be_stable": true, "transition_levels": [{"charges": "+3/+1", "above_valence_band_eV": 5.17, "below_conduction_band_eV": 1.49}, {"charges": "+1/0", "above_valence_band_eV": 6.63, "below_conduction_band_eV": 0.03, "kind": "shallow donor"}]}, "ground_state": {"method": "r²SCAN", "program": "our DFT code", "energy_above_hull_meV_per_atom": 0, "magnetic_order": "none"}, "notes_on_the_results": {"notes": ["As the Fermi level rises through the gap, the defect's charge goes from +3 to +1, then 0. (+3/+1) lies 5.17 eV above the valence-band top and 1.49 eV below the conduction-band bottom. It takes more than one electron at once (negative U), and there the charge +2 lies 0.14 eV higher. (+1/0) is shallow: no supercell had that charge, and a hydrogen-like model with a calculated band mass of 0.32 free-electron masses binds it by roughly 0.025 eV. No negative state was found to be stable in the gap.", "Counting from the valence-band top, the study from r²SCAN's energies, in HSE06's gap of 5.2 eV, has (+3/+2) at 3.67 eV; (+2/+1) unsettled at 4.16 eV; (+1/0) shallow, about 0.025 eV from the conduction-band bottom by a hydrogen-like model. That puts (+3/+2) 1.53 eV below HSE06's conduction-band bottom. That study's energy at a charge of +2 isn't plain r²SCAN's, whose self-interaction tends to spread a carrier. The trapped electron's energy is taken from its orbital, as calculated in the same structure without that carrier. Not all of that study's levels are settled.", "At a charge of +3, it has 5 O at 1.79 to 2.08 Å, and one Ga atom has moved 1.3 Å away from it. At a charge of +1, it has 3 O at 1.89 to 2.18 Å, and one Ga atom has moved 1.0 Å away from it.", "At a charge of +2, DD-RSH-CAM leaves a force of 0.7 eV/Å, net of any in the perfect cell, on an atom of a localised state that misses being stable by 0.14 eV, so that state might gain up to some tenths of an eV by relaxing. With self-interaction taken out, the study in r²SCAN traps an electron 1.53 eV from the conduction-band bottom, at a charge of +2. Methods can differ by half an eV or more on such a carrier, even on one structure.", "No run was made at a charge of 0, so a deeper state there isn't ruled out. No run was made at a negative charge, since the search stops where PBEsol shows no level of the defect's own for more electrons, so such a state isn't ruled out.", "A shallow level's depth isn't the hybrid's own, since the model takes its mass and permittivity from the study in r²SCAN. In our tests on nine oxides of Zn, Cd or main-group metals, DD-RSH-CAM's gap was always wider than the measured one, by 0.7 eV on average. So this gap may be too wide, and levels may lie nearer one edge or both than is given."], "on_the_method": {"known_error": "This sort of defect wasn't checked systematically, but donors' levels deeper than 0.1 eV were 0.4 eV from measured ones on average, and anion vacancies' 0.2 eV."}}, "run_times": {"this_property": ["Our DFT code, r²SCAN DFPT permittivity and Born charges with their ground state (80 atoms, 3×3×3 k-mesh, further k-points of its own for the field's response): 3.5 min on 16 vCPUs (Intel Xeon).", "Our DFT code, RPA@r²SCAN dielectric matrix at one q-point with its ground state (80 atoms, 1 k-point, 3,761 empty bands, 100 eV screening cutoff): 7.8 min on 16 vCPUs (AMD EPYC).", "Our DFT code, DD-RSH-CAM single point (80 atoms, 2×2×2 k-mesh): 3.5 min on 32 vCPUs (AMD EPYC).", "Our DFT code, r²SCAN single point (80 atoms, 3×3×3 k-mesh): 17 s on 16 vCPUs (AMD EPYC).", "Our DFT code, HSE06 single point (80 atoms, 2×2×2 k-mesh): 3.9 min on 32 vCPUs (AMD EPYC).", "Our DFT code, r²SCAN single point with band energies (80 atoms, 3×3×3 k-mesh, bands at 4 k-points): 20 s on 16 vCPUs (AMD EPYC).", "Our DFT code, r²SCAN DFPT Γ-point phonons, permittivity and Born charges with their ground state (80 atoms, 3×3×3 k-mesh, further k-points of its own for the field's response): 8.7 min on 16 vCPUs (AMD EPYC).", "pydefect, finite-size charge corrections, 24 runs: 2 to 4 s each on 4 vCPUs, summing to 56 s.", "Its runs, timed or not, include those on the perfect crystal, and the semilocal search for the defect's structures."]}}